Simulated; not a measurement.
{"formula": "MgCu2Ga", "space_group": "Fm-3m", "property": "plasma frequency and Fermi velocity", "method": {"name": "r²SCAN", "program": "The DFT code and BoltzTraP2 26.3.1", "known_error": "In our tests on 28 metals, its plasma frequencies missed the measured ones by 13% in the median and were mostly too high, most of all in the magnets Fe and FeSn, at 1.7 and 2.6 times the measured."}, "notes": ["BoltzTraP2 interpolated the bands from 120 irreducible k-points. The sums over the Fermi surface are at 300 K, without spin–orbit coupling. The plasma frequency is Drude's, unscreened. All electrons are taken to have one mean free path λ, which isn't calculated. Correlations that make electrons heavier are left out."], "caution": "The crystal's structure or ground state is in some doubt; see the notes after the results.", "values": {"plasma_frequency_eV": 8.0, "rms_fermi_velocity_1e5_m_per_s": 12.9, "resistivity_times_mean_free_path_1e-16_ohm_m2": 10.0}, "structure": {"cell": {"a": 6.034}, "sites": [["Mg", "4a", 0, 0, 0], ["Cu", "8c", 0.25, 0.25, 0.25], ["Ga", "4b", 0.5, 0.5, 0.5]], "relaxed_in": "r²SCAN", "starting_structure": "a calculated one from the Alexandria database"}, "ground_state": {"method": "r²SCAN", "program": "dft", "energy_above_hull_meV_per_atom": 75, "magnetic_order": "none"}, "notes_on_the_results": {"notes": ["On their own k-mesh, these sums have 0.20 states per eV and atom at the Fermi level.", "The remaining notes are on the crystal's structure and ground state.", "Another structure of this formula, one built by analogy with a form of MgAu₂Ga, in space group P6_3/mmc, lies 45 meV per atom below the crystal."]}, "run_times": {"this_property": ["r²SCAN single point with band energies, 3 runs (4 atoms, 9×9×9 k-mesh): from 8 s (bands at 56 k-points) to 17 s (bands at 320 k-points) on 4 vCPUs (Intel Xeon), summing to 35 s.", "BoltzTraP2, band interpolation and Boltzmann transport, 2 runs (4 atoms, 4 bands): 8 s (56 irreducible k-points) and 9 s (120 irreducible k-points) on 4 vCPUs (AMD EPYC).", "Together these used 3.5 vCPU-minutes."]}}